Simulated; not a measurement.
{"formula": "Mn2Fe", "space_group": "C2/c", "property": "orbital make-up of the electronic states", "method": {"name": "r²SCAN, with Löwdin's projections of the states", "program": "our DFT code", "known_error": "In our tests on 61 crystals, our DFT code and VASP agreed within 0.05 eV on a centre and 1 point on a share nine times in ten, but another choice of orbitals often changes a share by 10 to 60% of itself, and typically moves a centre by 0.1 eV, or by 0.3 for an early metal's d and 0.7 for a metal's p."}, "notes": ["Our DFT code projects the states on free atoms' orbitals, made orthogonal by Löwdin's method, and our own script averages over energy, so counts and shares are approximate.", "A shell's centre is the mean energy of the middle 80% of its filled states, over all its element's atoms, and its marks are the means around their 10% and 90% points. Its count includes its share of the bonds, so a formally empty shell has one too.", "Energies are from the Fermi level, and states are counted down to −12 eV. A shell may have gaps between its marks, so its centre is a mean and needn't be a level. Weight in a distant band can pull a mark far out, and the centre too.", "Densities of states are of both spins, and are converged to about 5%, except beside narrow peaks and in dips. Those at the Fermi level are averaged over about 0.1 eV, so beside a steep edge they take in its tail.", "The rest of the states lies in shells that aren't named, such as most elements' outer s, or in no orbital, as between the atoms. Most metals' empty p shells aren't projected on, so their neighbours' counts and shares take in part of that weight.", "The remaining notes are on the crystal's structure and ground state.", "r²SCAN puts the magnetic metals Cr, Fe and Co too low in energy beside many of their compounds, so one that has been made can seem unstable, most of all where that element is among its competing phases.", "r²SCAN can give a metal moments that are too large, or that the real one lacks, and can choose the wrong order.", "r²SCAN's large moments on Mn made several metals' volumes over 5% too large in our tests."], "caution": "The crystal's structure or ground state is in some doubt; see the notes after the results.", "values": {"filled_shells": {"Mn 3d": {"electrons_per_atom": 5.6, "centre_eV": -3.09, "lower_mark_eV": -4.6, "upper_mark_eV": -1.0}, "Fe 3d": {"electrons_per_atom": 6.8, "centre_eV": -2.4, "lower_mark_eV": -4.3, "upper_mark_eV": -0.6}}, "states_at_the_fermi_level_per_eV_per_atom": 0.61, "mean_states_per_eV_per_atom_in_ranges_from_the_fermi_level": {"−1.5 to 0 eV": 0.99, "−0.3 to 0 eV": 0.85, "0 to 0.3 eV": 0.53, "0 to 1.5 eV": 1.04}, "shares_at_the_fermi_level_percent": {"Mn 3d": 49, "Fe 3d": 31, "the rest": 20}, "states_at_the_fermi_level_per_eV_per_atom_of_its_element": {"Mn 3d": 0.44, "Fe 3d": 0.56}}, "structure": {"cell": {"a": 7.988, "b": 4.529, "c": 5.03, "beta": 121.46}, "sites": [["Mn", "8f", 0.1669, 0.0885, 0.252], ["Fe", "4e", 0, 0.579, 0.25]], "relaxed_in": "r²SCAN", "starting_structure": "a calculated one from the Alexandria database"}, "ground_state": {"method": "r²SCAN", "program": "our DFT code", "energy_above_hull_meV_per_atom": 133, "magnetic_order": "antiferromagnetic"}, "notes_on_the_results": {"notes": ["Within 1.5 eV of the Fermi level the density of states, per eV and atom and averaged over about 0.1 eV, is highest (1.54) at +1.05 eV. Within 1.5 eV of the Fermi level it is lowest (0.50) at +0.10 eV.", "The remaining notes are on the crystal's structure and ground state.", "Another structure of this formula, one from Alexandria in space group I4/mmm, lies 83 meV per atom below the crystal.", "In its magnetic order, a distortion strains the crystal by up to 2.4% and shifts atoms by up to 0.05 Å, which is averaged out in the structure that is given."]}, "run_times": {"this_property": ["Our DFT code, r²SCAN single point with density of states (12 atoms, 336 k-points, 1,820-point k-mesh for the density of states, spin-polarised): 1.9 min on 16 vCPUs (AMD EPYC)."]}}